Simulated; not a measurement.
{"title": "Br• breaking the Si–Si back bond of (*Si)₃SiBr, on Si(111), with one H on each top Si atom", "sort": "a radical's attack on a back bond", "process": "chemical etching, by neutral molecules or atoms in a vacuum, with no ions, light or solvent", "equation": "(*Si)₃SiBr + Br(g) → (*Si)₂SiBr₂ + *Si•", "notation": "A star marks an atom that is bound to the rest of the solid, a dot a dangling bond, and (g) one molecule or atom in the gas.", "surface": "Si(111), with one H on each top Si atom. On the reacting Si atom, Br took the place of H.", "molecules": ["Br, bromine atom"], "series": [{"series": "A radical breaks one of a surface atom's bonds (the etchant: Br; the atom's end groups: Br; the atom's bonds to the solid: 3; the atom that the radical attacks: the reacting one; the kind of bond: one to the solid)", "what_changes": "the surface and its site, and where an atom has unlike bonds the one that breaks", "here": "Si(111), with one H on each top Si atom; site 1; (*Si)₃SiBr; bond to *Si (a back bond)"}, {"series": "A radical breaks one of a surface atom's bonds (the etchant: Br; the surface: Si(111), with one H on each top Si atom; the site: 1; the atom's end groups at first: Br; the atom that the radical attacks: the reacting one; the kind of bond: one to the solid; the earlier steps' gas: HBr)", "what_changes": "the number of earlier steps on that atom", "here": "0, (*Si)₃SiBr, bond to *Si (a back bond)"}, {"series": "A radical breaks one of a surface atom's bonds (the etchant: X; the surface: Si(111), with one H on each top Si atom; the site: 1; the bond: to *Si (a back bond); the atom's end groups: X; the atom's bonds to the solid: 3; the atom that the radical attacks: the reacting one)", "what_changes": "the halogen X", "here": "Br"}], "method": {"slab": "The slab was cut from the bulk crystal, with 3 bilayers and an H-capped back. The lowest bilayer and its H are held. For this record DFT relaxed all but the 27 held atoms of the slab's 72 (Si₅₄H₁₇Br), in a periodic cell of 11.53 by 11.53 Å at 120° (1.15 nm²) that is 27.5 Å high.", "dft": "Plane-wave PAW DFT, with a cutoff of 510 eV (around which the plane waves fade out), a 2×2 mesh of k-points shifted from Γ by 0.5 and 0.5 of a step, Gaussian smearing of 0.01 eV and a dipole correction. Each gas is one molecule in a box, at the same cutoff. Structures were converged on r²SCAN+rVV10's own forces, to 0.03 eV/Å unless a doubt says otherwise, by our optimiser, in which a learned potential only chooses the next point. Each energy is then a single point with a search for lower electronic states, magnetic ones included. The values in HSE06-D3(BJ), rev-vdW-DF2 and RPBE are such single points on r²SCAN+rVV10's structures, and not those methods' own minima or saddles. RPBE has no dispersion term, so can put a state that dispersion binds, as it does a large adsorbed molecule, far too high.", "search": "Paths were searched with the potential PET-MAD (PET-MAD-S 1.6, learned from r²SCAN without spin), with D3(BJ) added. From 3 choices of reacting atoms it relaxed 80 poses with the bonds half made, tried to climb from 9 of them to saddles, and drove the bonds from 26 other starts, and found 5 paths, repeats included. 2 of the lowest paths were then tried in DFT. The record gives one that runs downhill from the gas if there is one, and otherwise the lowest, preferring those without side reactions. Each saddle has a negative curvature in DFT, and was followed down on both sides. A lower path, or another reaction altogether, may exist. Any barrier between the gas and the path's start wasn't searched for in DFT. Beside those counts, a second search from 27 new starts, with another learned potential, offered DFT two further paths. The path that is given came from it. Paths that begin after some other reaction were refused. That was so for 22 of the first search's tries, so another reaction may come first. The lowest product was also sought by a second search, from new starts. Products with no other broken bond were also sought from every side of the bond. A further try sought open lines along which to lead the etchant to the bond, but none looked promising in PET-MAD, so DFT followed none.", "zero_point_terms": "They are harmonic, from the vibrations of 12 atoms at and around the reacting bonds, with all the others held.", "warnings": "The optimiser's points go through the program's interface for dynamics, which can warn of a trajectory's energy whenever the search jumps to an unrelated structure. A real change of electronic state at a given structure shows against its single point, and is then listed as a doubt."}, "known_errors": ["For five abstractions of H from silanes and germane by H or Br atoms in the gas, whose measured activation energies are 0.03 to 0.22 eV, r²SCAN+rVV10 and HSE06-D3(BJ) gave no barrier, and CCSD(T) on r²SCAN+rVV10's paths was 67% too low, so all missed our mark. The highest step of one atom's removal didn't predict the measured activation energies of eight whole etches of Si and SiO₂, and missed our mark. Three of those, all by halogens or their atoms, had a stage for which no path to a stable product was found, and the other five were off by 0.8 eV on average (about 80%).", "In a random 44 steps with a whole barrier, a harder search from another seed moved that by a mean 0.04 eV (3%), and lowered no highest saddle by over 0.05 eV, but in two it found only a barrier 0.3 or 0.5 eV (5 or 48%) higher. Of eight with a partial or stray path, it lowered one by 1.05 eV (75% of those barriers' mean). Of 11 with no barrier, it gave a saddle in one. ", "Energies are electronic ones, extrapolated to no smearing, with no zero-point, thermal or entropy terms and no spin–orbit coupling. They hold for this slab and coverage, and the slab's size wasn't varied for this case."], "doubts": ["Semilocal DFT spreads an unpaired electron too widely, which usually lowers a radical's barriers, and can remove them.", "Spin–orbit coupling is left out. It lowers a free halogen atom more than a bound one, so energies from the gas are too low, slightly for Cl and most for I.", "Some of these results are doubtful; see the notes after them."], "reacting_bonds": {"mechanism_searched": "The radical binds to the reacting Si atom, and the bond parts. An attack on the bond's other atom is another step.", "site_and_mechanism": "directly", "bonds_to_form": ["Si46–Br73"], "bonds_to_break": ["Si46–Si43"]}, "outcome": "Two saddles were found on the path. The etchant first binds elsewhere (Si49–Br73), so the path starts from there.", "values": [{"quantity": "barrier, from where the etchant first binds", "definition": "The energy of saddle 2 less that of the path's start. It's the path's largest rise from a minimum to a later saddle. Each method takes its own largest such value, among the sound states that it calculated, so in HSE06-D3(BJ) it's from the path's start to saddle 1.", "eV": {"r²SCAN+rVV10": 0.57, "HSE06-D3(BJ)": 0.6, "rev-vdW-DF2": 0.52, "RPBE": 0.61}, "agreement": "The slab's 3 methods with dispersion span 0.08 eV, or 14% of r²SCAN+rVV10's value.", "zero_point_term_to_add_eV": {"r²SCAN+rVV10": -0.03}}, {"quantity": "saddle's energy from the gas", "definition": "The energy of saddle 2 less that of the reactants apart. It's negative where the saddle lies below the gas's level. Each method takes its own largest such value, among the sound states that it calculated, so in HSE06-D3(BJ) it's from the reactants apart to saddle 1.", "eV": {"r²SCAN+rVV10": -0.35, "HSE06-D3(BJ)": -0.18, "rev-vdW-DF2": -0.52, "RPBE": 0.08}, "agreement": "The slab's 3 methods with dispersion agree on the sign, and span 0.34 eV, or 97% of r²SCAN+rVV10's value. RPBE, without dispersion, has the opposite sign to r²SCAN+rVV10.", "zero_point_term_to_add_eV": {"r²SCAN+rVV10": -0.02}}, {"quantity": "reverse barrier, for a part of the step", "definition": "The energy of saddle 2 less that of the path's end. It's the largest such rise on the way back from the path's end. Each method takes its own largest such value, among the sound states that it calculated, so in HSE06-D3(BJ) it's from the path's end to saddle 1.", "eV": {"r²SCAN+rVV10": 0.11, "HSE06-D3(BJ)": 0.27, "rev-vdW-DF2": -0.02, "RPBE": 0.0}, "agreement": "The slab's 3 methods with dispersion lie on both sides of zero, and span 0.29 eV, or 264% of r²SCAN+rVV10's value.", "zero_point_term_to_add_eV": {"r²SCAN+rVV10": -0.03}}, {"quantity": "largest rise", "definition": "Each method's own largest rise from one state to a later one, between the reactants and the products, among the states that it calculated. In r²SCAN+rVV10 it's from the path's start to saddle 2.", "eV": {"r²SCAN+rVV10": 0.57, "HSE06-D3(BJ)": 0.6, "rev-vdW-DF2": 0.54, "RPBE": 0.61}, "agreement": "The slab's 3 methods with dispersion span 0.06 eV, or 11% of r²SCAN+rVV10's value.", "zero_point_term_to_add_eV": {"r²SCAN+rVV10": -0.03}}, {"quantity": "adsorption energy", "definition": "The energy of the adsorbed complex less that of the reactants apart. It's negative where the gas binds, before it reacts. Only places near the reacting sites were searched.", "eV": {"r²SCAN+rVV10": -0.47, "HSE06-D3(BJ)": -0.42, "rev-vdW-DF2": -0.6, "RPBE": -0.28}, "agreement": "The slab's 3 methods with dispersion agree on the sign, and span 0.18 eV, or 38% of r²SCAN+rVV10's value. RPBE, without dispersion, has the same sign as r²SCAN+rVV10.", "zero_point_term_to_add_eV": {"r²SCAN+rVV10": 0.0}}, {"quantity": "reaction energy", "definition": "The energy of the path's end less that of the reactants apart. It's negative where the step releases energy. The product is the minimum in which this path ends, and may not be the lowest.", "eV": {"r²SCAN+rVV10": -0.46, "HSE06-D3(BJ)": -0.45, "rev-vdW-DF2": -0.5, "RPBE": 0.08}, "agreement": "The slab's 3 methods with dispersion agree on the sign, and span 0.05 eV, or 11% of r²SCAN+rVV10's value. RPBE, without dispersion, has the opposite sign to r²SCAN+rVV10.", "zero_point_term_to_add_eV": {"r²SCAN+rVV10": 0.01}}], "notes": ["A separate search over sites and conformers found no product of this equation alone that lies more than 0.05 eV below this path's.", "HSE06-D3(BJ)'s values are less sure, since the program warned of the path's start and the path's end (dispersion reference change).", "In HSE06-D3(BJ) the atoms' moments differ much from r²SCAN+rVV10's in the path's start."], "states": {"about": "All of these are r²SCAN+rVV10's, unless a key names another method. An atom's number is its place in the cell, and a bonded neighbour is any atom within about 1.3 times the sum of the covalent radii, which at a saddle can be a mere contact. Energies count from the surface before the step, with any arriving gas far away. An imaginary wavenumber is from DFT's curvature along a direction that the optimiser's model gave, so its size is a lower limit. Stiff vibrations are the harmonic ones above 1300 cm⁻¹, of the atoms around the reacting bonds alone. Bader's charges are left out where their basins were doubtful, and on a slab with covalent bonds between like atoms, where their signs can mislead. Löwdin's are on another scale, and are too positive by the electrons that their orbitals miss, as their mean shows. Atoms' moments are Hirshfeld's. A slab's gap and edges are those of the whole thin slab at its k-points, surface states and underside included, so they aren't the material's own. Those points omit Γ, so they can overstate even the slab's gap, and serve only to compare states. The dipole is the whole cell's, and is positive where its positive end is on top.", "in_order": [{"state": "the surface before the step", "is": "a minimum", "lengths_Å": {"Si46–Si43": 2.34}, "stiff_vibrations_per_cm": [2154, 2156], "bonded_neighbours_Å": {"Si43": "Si46 2.34, Si47 2.35, Si52 2.35, Si28 2.35", "Si46": "Br72 2.26, Si37 2.34, Si45 2.34, Si43 2.34"}, "loewdin_charges_e": {"Si43": 0.01, "Si46": 0.3, "mean of all atoms": 0.04}, "gap_eV": {"r²SCAN+rVV10": 1.42, "HSE06-D3(BJ)": 1.84}, "band_edges_from_the_vacuum_eV": {"r²SCAN+rVV10": {"highest_filled": -5.24, "lowest_empty": -3.82}, "HSE06-D3(BJ)": {"highest_filled": -5.48, "lowest_empty": -3.64}}, "dipole_e_Å": -0.12}, {"state": "the arriving gas", "is": "an atom of Br", "bonded_neighbours_Å": {"Br73": "none"}, "loewdin_charges_e": {"Br73": 0.01, "mean of all atoms": 0.01}, "moments_muB": {"molecule": 1.0, "Br73": 1.0}}, {"state": "the adsorbed complex", "is": "a minimum off the path, the lowest that was found with the gas whole, which may lie at another site", "energy_eV": -0.47, "lengths_Å": {"Br73–Br72": 3.09, "Br73–H67": 2.99}, "stiff_vibrations_per_cm": [2162, 2183], "bonded_neighbours_Å": {"H67": "Si50 1.49", "Br72": "Si46 2.26", "Br73": "none"}, "loewdin_charges_e": {"H67": -0.01, "Br72": -0.07, "Br73": -0.27, "mean of all atoms": 0.04}, "moments_muB": {"cell": 1.0, "Br73": 0.65, "Br72": 0.15}, "gap_eV": {"r²SCAN+rVV10": 0.07, "HSE06-D3(BJ)": 0.3}, "dipole_e_Å": -0.62}, {"state": "the path's start", "is": "a minimum", "energy_eV": -0.92, "lengths_Å": {"Si46–Br73": 4.68, "Si46–Si43": 2.34}, "stiff_vibrations_per_cm": [2161, 2167], "bonded_neighbours_Å": {"Si43": "Si46 2.34, Si28 2.35, Si52 2.35, Si47 2.36", "Si46": "Br72 2.25, Si43 2.34, Si37 2.34, Si45 2.35", "Br73": "Si49 2.31"}, "loewdin_charges_e": {"Si43": 0.02, "Si46": 0.31, "Br73": -0.22, "mean of all atoms": 0.04}, "gap_eV": {"r²SCAN+rVV10": 0.0, "HSE06-D3(BJ)": 0.45}, "dipole_e_Å": -0.33, "other_bonds_since_the_reactants": "Si49–Br73 formed"}, {"state": "saddle 1", "is": "a saddle", "energy_eV": -0.42, "lengths_Å": {"Si46–Br73": 2.7, "Si46–Si43": 2.41}, "angles_deg": {"Si43–Si46–Br73": 165}, "imaginary_wavenumber_per_cm": 46, "stiff_vibrations_per_cm": [2180, 2186], "bonded_neighbours_Å": {"Si43": "Si28 2.34, Si47 2.36, Si52 2.37, Si46 2.41", "Si46": "Br72 2.30, Br73 2.70, Si45 2.38, Si37 2.39, Si43 2.41", "Br73": "Si46 2.70"}, "loewdin_charges_e": {"Si43": -0.02, "Si46": 0.37, "Br73": -0.38, "mean of all atoms": 0.04}, "gap_eV": {"r²SCAN+rVV10": 0.0, "HSE06-D3(BJ)": 0.0}, "dipole_e_Å": -0.59}, {"state": "intermediate 1", "is": "a minimum", "energy_eV": -0.43, "lengths_Å": {"Si46–Br73": 2.58, "Si46–Si43": 2.43}}, {"state": "saddle 2", "is": "a saddle", "energy_eV": -0.35, "lengths_Å": {"Si46–Br73": 2.41, "Si46–Si43": 2.64}, "angles_deg": {"Si43–Si46–Br73": 162}, "imaginary_wavenumber_per_cm": 339, "stiff_vibrations_per_cm": [2180, 2184], "bonded_neighbours_Å": {"Si43": "Si52 2.35, Si28 2.36, Si47 2.36, Si46 2.64", "Si46": "Br72 2.32, Br73 2.41, Si37 2.39, Si45 2.41, Si43 2.64", "Br73": "Si46 2.41"}, "loewdin_charges_e": {"Si43": 0.01, "Si46": 0.4, "Br73": -0.27, "mean of all atoms": 0.04}, "moments_muB": {"cell": 1.0, "Si43": 0.17}, "gap_eV": {"r²SCAN+rVV10": 0.04, "HSE06-D3(BJ)": 0.27}, "dipole_e_Å": -0.39}, {"state": "the path's end", "is": "a minimum", "energy_eV": -0.46, "lengths_Å": {"Si46–Br73": 2.31, "Si46–Si43": 3.1}, "stiff_vibrations_per_cm": [2175, 2177], "bonded_neighbours_Å": {"Si43": "Si52 2.33, Si47 2.33, Si28 2.33", "Si46": "Br72 2.28, Br73 2.31, Si37 2.38, Si45 2.38", "Br73": "Si46 2.31"}, "loewdin_charges_e": {"Si43": 0.03, "Si46": 0.46, "Br73": -0.21, "mean of all atoms": 0.04}, "moments_muB": {"cell": 1.0, "Si43": 0.41}, "gap_eV": {"r²SCAN+rVV10": 0.79, "HSE06-D3(BJ)": 1.11}, "dipole_e_Å": -0.19}]}, "structures": {"about": "Positions in Å of the reacting groups and the atoms that hold them, with the vacuum along +z. The minima and saddles are r²SCAN+rVV10's. The slab is periodic in its plane, so two bonded atoms may be printed a cell apart.", "the path's start": "Si28 1.92 5.56 11.41; Si37 5.75 5.54 13.80; Si43 1.91 5.58 13.75; Si45 3.84 2.21 13.77; Si46 3.81 4.45 14.50; Si47 1.92 7.80 14.52; Si49 7.68 4.81 14.96; Si52 0.02 4.44 14.55; Br72 3.74 4.46 16.75; Br73 7.74 3.51 16.86", "saddle 1": "Si28 1.92 5.55 11.43; Si37 5.78 5.52 13.90; Si43 2.02 5.49 13.77; Si45 3.87 2.22 13.89; Si46 3.88 4.40 14.84; Si47 1.90 7.73 14.49; Si49 7.74 4.45 14.62; Si52 -0.01 4.47 14.48; Br72 2.78 4.90 16.80; Br73 5.68 3.48 16.63", "saddle 2": "Si28 1.94 5.54 11.43; Si37 5.77 5.55 13.88; Si43 1.99 5.51 13.79; Si45 3.84 2.22 13.87; Si46 4.03 4.35 14.99; Si47 1.93 7.76 14.49; Si49 7.77 4.46 14.54; Si52 0.01 4.45 14.49; Br72 2.77 5.14 16.76; Br73 5.49 3.45 16.69", "the path's end": "Si28 1.93 5.54 11.39; Si37 5.80 5.55 13.89; Si43 1.89 5.56 13.72; Si45 3.86 2.19 13.89; Si46 4.29 4.18 15.12; Si47 1.92 7.77 14.48; Si49 7.80 4.46 14.52; Si52 0.00 4.44 14.48; Br72 2.81 5.04 16.62; Br73 5.62 3.42 16.86"}, "notes_on_the_results": {"doubts": ["One of the potential's lowest adsorbed complexes reacted as DFT relaxed it, by this step or another, so there may be a way with no barrier.", "In the path's start, saddle 1 and intermediate 1 the total moment doesn't fit the number of electrons, since levels are partly filled over the k-points. That is no true spin state of one reacting site.", "In the adsorbed complex the gas has no covalent bond to the surface, but has taken 0.3 of an electron from it by Bader's charges, and the gap is only 0.07 eV. Semilocal DFT favours such a transfer, so that state is probably too low.", "The program warned of the electronic state or energy of the path's end (changed spin)."]}, "run_times": ["r²SCAN+rVV10 relaxation, with the learned potential PET-MAD choosing the steps, 5 runs (72 to 73 atoms): 19 to 4,432 s each on 16 vCPUs (AMD EPYC, Intel Xeon).", "r²SCAN+rVV10 single point, with a search for lower electronic states, 10 runs (72 to 73 atoms): 44 to 426 s each on 16 vCPUs (AMD EPYC, Intel Xeon).", "search for the step's paths with the learned potential PET-MAD and D3(BJ) (73 atoms): 2,298 s on 16 vCPUs (Intel Xeon).", "starts for a second search with the learned potential PET-MAD and D3(BJ) (73 atoms): 94 s on 8 vCPUs (Intel Xeon).", "searches for saddles and their ends with a learned potential, and not DFT (73 atoms): 176 s on one shared H100.", "single points on a second search's paths with the learned potential PET-MAD and D3(BJ) (73 atoms): 43 s on 4 vCPUs (Intel Xeon).", "r²SCAN+rVV10 relaxation of a molecule in the DFT code, with the learned potential PET-MAD choosing the steps (1 atoms): 67 s on 8 vCPUs (AMD EPYC).", "r²SCAN+rVV10 single point of a molecule in the DFT code, with a search for lower electronic states (1 atoms): 63 s on 8 vCPUs (AMD EPYC).", "r²SCAN+rVV10 search for saddles and their ends in the DFT code, with the learned potential PET-MAD choosing the steps (73 atoms): 3,575 s on 16 vCPUs (AMD EPYC).", "search for the lowest product with the learned potential PET-MAD and D3(BJ) (73 atoms): 214 s on 16 vCPUs (AMD EPYC).", "first guesses at the step's saddles with the learned potential PET-MAD and D3(BJ) (73 atoms): 125 s on 16 vCPUs (AMD EPYC).", "relaxations with a learned potential, and not DFT (73 atoms): 19 s on one shared H100.", "checks of the proposed structures with the learned potential PET-MAD and D3(BJ) (73 atoms): 18 s on 8 vCPUs (AMD EPYC).", "rev-vdW-DF2 single point of a molecule in the DFT code, with a search for lower electronic states (1 atoms): 55 s on 8 vCPUs (AMD EPYC).", "RPBE single point of a molecule in the DFT code, with a search for lower electronic states (1 atoms): 26 s on 8 vCPUs (AMD EPYC).", "HSE06-D3(BJ) single point of a molecule in the DFT code, with a search for lower electronic states (1 atoms): 24 s on 8 vCPUs (AMD EPYC).", "rev-vdW-DF2 single point, with a search for lower electronic states, 2 runs (72 to 73 atoms): 78 to 141 s each on 16 vCPUs (Intel Xeon).", "RPBE single point, with a search for lower electronic states, 2 runs (72 to 73 atoms): 36 to 131 s each on 16 vCPUs (Intel Xeon).", "HSE06-D3(BJ) single point, with a search for lower electronic states, 2 runs (72 to 73 atoms): 17 to 19 s each on one H100.", "rev-vdW-DF2 single points on 4 structures in the DFT code, with a search for lower electronic states (73 atoms): 330 s on 16 vCPUs (Intel Xeon).", "RPBE single points on 4 structures in the DFT code, with a search for lower electronic states (73 atoms): 470 s on 16 vCPUs (Intel Xeon).", "HSE06-D3(BJ) single points on 4 structures in the DFT code, with a search for lower electronic states (73 atoms): 64 s on one H100.", "r²SCAN+rVV10 force constants by finite differences in the DFT code, 6 runs (72 to 73 atoms): 754 to 2,391 s each on 16 vCPUs (AMD EPYC 9755, Intel Xeon Platinum 8488C).", "r²SCAN+rVV10 force constants by finite differences in the DFT code (1 atoms): 67 s on 8 vCPUs (AMD EPYC).", "search for open lines to the bond with the learned potential PET-MAD and D3(BJ) (73 atoms): 244 s on 16 vCPUs (AMD EPYC).", "search for an intact product with the learned potential PET-MAD and D3(BJ) (73 atoms): 438 s on 16 vCPUs (AMD EPYC)."]}